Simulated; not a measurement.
{"material": "amorphous Al₀.₈B₀.₂O₁.₅ on 4H-SiC", "family": "amorphous insulators on GaN and silicon carbide", "design": {"channel": "4H-SiC", "host": "Al", "guest": "B", "share": 0.2, "nitrogen": 0}, "what": "one periodic stack of amorphous Al₀.₈B₀.₂O₁.₅ and 4H-SiC(0001), with two interfaces", "formula": "Al37B9C120H24O81Si120", "method": "Quenched from the melt with the learned potential PET-MAD, and partly relaxed in r²SCAN with the channel's inner planes held. The barriers use this stack's line-up, HSE06 edges for the channel, and dielectric-dependent PBE0 edges for the vibrating glass. The channel is two mirrored halves, whose backs are capped with hydrogen and face each other across a gap.", "check_against_measurements": {"summary": "Barriers for holes were compared with 18 photoemission values from three groups, mostly of simple oxides on GaN. A change of insulator within one group's values was 0.63 eV off, against 1.03 eV for predicting no change, but among the metal oxides alone it was hardly better than predicting no change. Barriers for electrons failed the same check (1.6 eV off, no better than no change), and oxynitrides, the interface's own dipole and the other properties are unchecked.", "properties": {"barrier for holes": {"bar": "missed, with an error in a change of 0.63 eV, where 0.5 was allowed and predicting no change gives 1.03", "least_change_taken_as_resolved": "0.65 eV"}}, "failed": {"barrier for electrons": "an error in a change of 1.63 eV, against a bar of 0.50 and 1.60 for predicting no change"}}, "known_limit": "Against 12 measured cases on GaN and SiC, ten of this method's conduction edges were within about 0.8 eV, as often high as low. MgO's was about 3 eV too low, and that of an oxide of Al and Ti 1.5 eV too high. So a change in the barrier for electrons between insulators was no better than predicting none.", "caveats": ["By our own rule, a cell is partly crystallised if its cations' strongest Bragg peak is over half a perfect crystal's. Glassy ones have 0.15 to 0.4 of it, and some lie between.", "The hybrid's gaps of these glasses can miss those of real films by about 2 eV either way. Silica's is 9.9 eV against a measured 8.9 (Afanas'ev and Stesmans, 2000), and MgO's barriers on GaN are 2.3 eV for holes and 0.1 for electrons, against a measured 1.2 and 2.8 (Supardan and colleagues, 2019)."], "against_photoemission": "This very pair wasn't compared. In the check's Al₂O₃ on 4H-SiC, the insulator's conduction edge over the channel's valence edge is 0.82 eV below one group's measured value, and the barrier for holes is 0.71 eV above one group's measured value. This design may miss by another amount.", "quench_ps": 13.8, "partly_crystallised": false, "strongest_bragg_peak_of_the_cations": 0.192, "barriers_ev": {"electrons": 1.437, "holes": 3.107}, "r2scan_gap_at_one_k_point_ev": 2.652, "largest_force_left_ev_angstrom": 0.055, "structure_from_learned_potential": {"lattice_angstrom": [[9.228, 5.328, 0.0], [-9.228, 5.328, 0.0], [0.0, 0.0, 46.549]], "sites_fractional": [["Si", 0.9995, 0.5026, 0.5898], ["Si", 0.1647, 0.8295, 0.5875], ["Si", 0.997, 0.0023, 0.589], ["Si", 0.1662, 0.3369, 0.5903], ["Si", 0.3314, 0.6696, 0.5903], ["Si", 0.3284, 0.1648, 0.5871], ["Si", 0.502, 0.4979, 0.5889], ["Si", 0.6635, 0.8336, 0.5883], ["Si", 0.5008, 0.0021, 0.5886], ["Si", 0.6663, 0.3353, 0.5875], ["Si", 0.8327, 0.6703, 0.5903], ["Si", 0.8297, 0.1648, 0.589], ["C", 0.1654, 0.6655, 0.5745], ["C", 0.3313, 0.9994, 0.5749], ["C", 0.1644, 0.169, 0.5758], ["C", 0.3356, 0.5024, 0.5769], ["C", 0.4979, 0.8345, 0.5756], ["C", 0.4971, 0.3309, 0.5747], ["C", 0.6653, 0.6657, 0.5755], ["C", 0.8311, 0.0003, 0.5745], ["C", 0.6658, 0.1689, 0.5751], ["C", 0.8328, 0.5031, 0.5761], ["C", 0.9996, 0.8348, 0.5758], ["C", 0.9984, 0.3341, 0.5764], ["Si", 0.1664, 0.6662, 0.5345], ["Si", 0.3329, 0.9996, 0.5344], ["Si", 0.1658, 0.1671, 0.5348], ["Si", 0.3339, 0.5008, 0.5355], ["Si", 0.4994, 0.8333, 0.5349], ["Si", 0.4993, 0.3329, 0.5342], ["Si", 0.6664, 0.6663, 0.5349], ["Si", 0.833, 0.0001, 0.5346], ["Si", 0.6666, 0.1669, 0.5346], ["Si", 0.8337, 0.5011, 0.5351], ["Si", 0.9995, 0.8332, 0.5349], ["Si", 0.9999, 0.3336, 0.5354], ["C", 0.1667, 0.5, 0.5212], ["C", 0.3333, 0.8333, 0.5212], ["C", 0.1667, 1.0, 0.5212], ["C", 0.3333, 0.3333, 0.5212], ["C", 0.5, 0.6667, 0.5212], ["C", 0.5, 0.1667, 0.5212], ["C", 0.6667, 0.5, 0.5212], ["C", 0.8333, 0.8333, 0.5212], ["C", 0.6667, 1.0, 0.5212], ["C", 0.8333, 0.3333, 0.5212], ["C", 0.0, 0.6667, 0.5212], ["C", 0.0, 0.1667, 0.5212], ["Si", 0.1667, 0.5, 0.4805], ["Si", 0.3333, 0.8333, 0.4805], ["Si", 0.1667, 1.0, 0.4805], ["Si", 0.3333, 0.3333, 0.4805], ["Si", 0.5, 0.6667, 0.4805], ["Si", 0.5, 0.1667, 0.4805], ["Si", 0.6667, 0.5, 0.4805], ["Si", 0.8333, 0.8333, 0.4805], ["Si", 0.6667, 1.0, 0.4805], ["Si", 0.8333, 0.3333, 0.4805], ["Si", 0.0, 0.6667, 0.4805], ["Si", 0.0, 0.1667, 0.4805], ["C", 0.1667, 0.6667, 0.467], ["C", 0.3333, 0.0, 0.467], ["C", 0.1667, 0.1667, 0.467], ["C", 0.3333, 0.5, 0.467], ["C", 0.5, 0.8333, 0.467], ["C", 0.5, 0.3333, 0.467], ["C", 0.6667, 0.6667, 0.467], ["C", 0.8333, 0.0, 0.467], ["C", 0.6667, 0.1667, 0.467], ["C", 0.8333, 0.5, 0.467], ["C", 0.0, 0.8333, 0.467], ["C", 0.0, 0.3333, 0.467], ["Si", 0.1667, 0.6667, 0.4264], ["Si", 0.3333, 0.0, 0.4264], ["Si", 0.1667, 0.1667, 0.4264], ["Si", 0.3333, 0.5, 0.4264], ["Si", 0.5, 0.8333, 0.4264], ["Si", 0.5, 0.3333, 0.4264], ["Si", 0.6667, 0.6667, 0.4264], ["Si", 0.8333, 0.0, 0.4264], ["Si", 0.6667, 0.1667, 0.4264], ["Si", 0.8333, 0.5, 0.4264], ["Si", 0.0, 0.8333, 0.4264], ["Si", 0.0, 0.3333, 0.4264], ["C", 1.0, 0.5, 0.413], ["C", 0.1667, 0.8333, 0.413], ["C", 0.0, 0.0, 0.413], ["C", 0.1667, 0.3333, 0.413], ["C", 0.3333, 0.6667, 0.413], ["C", 0.3333, 0.1667, 0.413], ["C", 0.5, 0.5, 0.413], ["C", 0.6667, 0.8333, 0.413], ["C", 0.5, 1.0, 0.413], ["C", 0.6667, 0.3333, 0.413], ["C", 0.8333, 0.6667, 0.413], ["C", 0.8333, 0.1667, 0.413], ["Si", 1.0, 0.5, 0.3724], ["Si", 0.1667, 0.8333, 0.3724], ["Si", 0.0, 0.0, 0.3724], ["Si", 0.1667, 0.3333, 0.3724], ["Si", 0.3333, 0.6667, 0.3724], ["Si", 0.3333, 0.1667, 0.3724], ["Si", 0.5, 0.5, 0.3724], ["Si", 0.6667, 0.8333, 0.3724], ["Si", 0.5, 1.0, 0.3724], ["Si", 0.6667, 0.3333, 0.3724], ["Si", 0.8333, 0.6667, 0.3724], ["Si", 0.8333, 0.1667, 0.3724], ["C", 0.1667, 0.6667, 0.3588], ["C", 0.3333, 0.0, 0.3588], ["C", 0.1667, 0.1667, 0.3588], ["C", 0.3333, 0.5, 0.3588], ["C", 0.5, 0.8333, 0.3588], ["C", 0.5, 0.3333, 0.3588], ["C", 0.6667, 0.6667, 0.3588], ["C", 0.8333, 0.0, 0.3588], ["C", 0.6667, 0.1667, 0.3588], ["C", 0.8333, 0.5, 0.3588], ["C", 0.0, 0.8333, 0.3588], ["C", 0.0, 0.3333, 0.3588], ["H", 0.1667, 0.6667, 0.3358], ["H", 0.3333, 0.0, 0.3358], ["H", 0.1667, 0.1667, 0.3358], ["H", 0.3333, 0.5, 0.3358], ["H", 0.5, 0.8333, 0.3358], ["H", 0.5, 0.3333, 0.3358], ["H", 0.6667, 0.6667, 0.3358], ["H", 0.8333, 0.0, 0.3358], ["H", 0.6667, 0.1667, 0.3358], ["H", 0.8333, 0.5, 0.3358], ["H", 0.0, 0.8333, 0.3358], ["H", 0.0, 0.3333, 0.3358], ["Si", 0.0057, 0.5173, 0.9987], ["Si", 0.176, 0.8394, 0.0], ["Si", 0.0048, 0.0011, 0.9996], ["Si", 0.1586, 0.333, 0.9998], ["Si", 0.3399, 0.6731, 0.9995], ["Si", 0.3366, 0.1703, 0.9996], ["Si", 0.4993, 0.5048, 0.0011], ["Si", 0.6713, 0.8511, 0.9986], ["Si", 0.5055, 0.0112, 0.0004], ["Si", 0.6669, 0.3441, 0.9998], ["Si", 0.8303, 0.6731, 0.9991], ["Si", 0.8391, 0.1767, 0.0028], ["C", 0.174, 0.6738, 0.0136], ["C", 0.3376, 0.0067, 0.0141], ["C", 0.1685, 0.1702, 0.0125], ["C", 0.3301, 0.5002, 0.0127], ["C", 0.5031, 0.8422, 0.0133], ["C", 0.4997, 0.3382, 0.0139], ["C", 0.6664, 0.6765, 0.0127], ["C", 0.8407, 0.0082, 0.0138], ["C", 0.6713, 0.1773, 0.0137], ["C", 0.8339, 0.5083, 0.0125], ["C", 0.0023, 0.834, 0.0128], ["C", 0.0017, 0.3454, 0.0138], ["Si", 0.1681, 0.6678, 0.054], ["Si", 0.334, 0.0007, 0.0543], ["Si", 0.167, 0.1672, 0.0537], ["Si", 0.3323, 0.4996, 0.0538], ["Si", 0.5004, 0.8348, 0.0539], ["Si", 0.4997, 0.3338, 0.0543], ["Si", 0.6669, 0.6689, 0.0537], ["Si", 0.8346, 0.0007, 0.0542], ["Si", 0.6673, 0.1687, 0.0543], ["Si", 0.8335, 0.5015, 0.0537], ["Si", 0.0, 0.8328, 0.0538], ["Si", 0.0006, 0.3361, 0.0543], ["C", 0.1667, 0.5, 0.0675], ["C", 0.3333, 0.8333, 0.0675], ["C", 0.1667, 1.0, 0.0675], ["C", 0.3333, 0.3333, 0.0675], ["C", 0.5, 0.6667, 0.0675], ["C", 0.5, 0.1667, 0.0675], ["C", 0.6667, 0.5, 0.0675], ["C", 0.8333, 0.8333, 0.0675], ["C", 0.6667, 1.0, 0.0675], ["C", 0.8333, 0.3333, 0.0675], ["C", 0.0, 0.6667, 0.0675], ["C", 0.0, 0.1667, 0.0675], ["Si", 0.1667, 0.5, 0.1082], ["Si", 0.3333, 0.8333, 0.1082], ["Si", 0.1667, 1.0, 0.1082], ["Si", 0.3333, 0.3333, 0.1082], ["Si", 0.5, 0.6667, 0.1082], ["Si", 0.5, 0.1667, 0.1082], ["Si", 0.6667, 0.5, 0.1082], ["Si", 0.8333, 0.8333, 0.1082], ["Si", 0.6667, 1.0, 0.1082], ["Si", 0.8333, 0.3333, 0.1082], ["Si", 0.0, 0.6667, 0.1082], ["Si", 0.0, 0.1667, 0.1082], ["C", 0.1667, 0.6667, 0.1217], ["C", 0.3333, 0.0, 0.1217], ["C", 0.1667, 0.1667, 0.1217], ["C", 0.3333, 0.5, 0.1217], ["C", 0.5, 0.8333, 0.1217], ["C", 0.5, 0.3333, 0.1217], ["C", 0.6667, 0.6667, 0.1217], ["C", 0.8333, 0.0, 0.1217], ["C", 0.6667, 0.1667, 0.1217], ["C", 0.8333, 0.5, 0.1217], ["C", 0.0, 0.8333, 0.1217], ["C", 0.0, 0.3333, 0.1217], ["Si", 0.1667, 0.6667, 0.1623], ["Si", 0.3333, 0.0, 0.1623], ["Si", 0.1667, 0.1667, 0.1623], ["Si", 0.3333, 0.5, 0.1623], ["Si", 0.5, 0.8333, 0.1623], ["Si", 0.5, 0.3333, 0.1623], ["Si", 0.6667, 0.6667, 0.1623], ["Si", 0.8333, 0.0, 0.1623], ["Si", 0.6667, 0.1667, 0.1623], ["Si", 0.8333, 0.5, 0.1623], ["Si", 0.0, 0.8333, 0.1623], ["Si", 0.0, 0.3333, 0.1623], ["C", 1.0, 0.5, 0.1757], ["C", 0.1667, 0.8333, 0.1757], ["C", 0.0, 0.0, 0.1757], ["C", 0.1667, 0.3333, 0.1757], ["C", 0.3333, 0.6667, 0.1757], ["C", 0.3333, 0.1667, 0.1757], ["C", 0.5, 0.5, 0.1757], ["C", 0.6667, 0.8333, 0.1757], ["C", 0.5, 1.0, 0.1757], ["C", 0.6667, 0.3333, 0.1757], ["C", 0.8333, 0.6667, 0.1757], ["C", 0.8333, 0.1667, 0.1757], ["Si", 1.0, 0.5, 0.2164], ["Si", 0.1667, 0.8333, 0.2164], ["Si", 0.0, 0.0, 0.2164], ["Si", 0.1667, 0.3333, 0.2164], ["Si", 0.3333, 0.6667, 0.2164], ["Si", 0.3333, 0.1667, 0.2164], ["Si", 0.5, 0.5, 0.2164], ["Si", 0.6667, 0.8333, 0.2164], ["Si", 0.5, 1.0, 0.2164], ["Si", 0.6667, 0.3333, 0.2164], ["Si", 0.8333, 0.6667, 0.2164], ["Si", 0.8333, 0.1667, 0.2164], ["C", 0.1667, 0.6667, 0.2299], ["C", 0.3333, 0.0, 0.2299], ["C", 0.1667, 0.1667, 0.2299], ["C", 0.3333, 0.5, 0.2299], ["C", 0.5, 0.8333, 0.2299], ["C", 0.5, 0.3333, 0.2299], ["C", 0.6667, 0.6667, 0.2299], ["C", 0.8333, 0.0, 0.2299], ["C", 0.6667, 0.1667, 0.2299], ["C", 0.8333, 0.5, 0.2299], ["C", 0.0, 0.8333, 0.2299], ["C", 0.0, 0.3333, 0.2299], ["H", 0.1667, 0.6667, 0.2529], ["H", 0.3333, 0.0, 0.2529], ["H", 0.1667, 0.1667, 0.2529], ["H", 0.3333, 0.5, 0.2529], ["H", 0.5, 0.8333, 0.2529], ["H", 0.5, 0.3333, 0.2529], ["H", 0.6667, 0.6667, 0.2529], ["H", 0.8333, 0.0, 0.2529], ["H", 0.6667, 0.1667, 0.2529], ["H", 0.8333, 0.5, 0.2529], ["H", 0.0, 0.8333, 0.2529], ["H", 0.0, 0.3333, 0.2529], ["Al", 0.4392, 0.6017, 0.9421], ["O", 0.9978, 0.5377, 0.7212], ["O", 0.9709, 0.2016, 0.672], ["O", 0.009, 0.4962, 0.911], ["O", 0.6913, 0.2117, 0.9257], ["O", 0.5055, 0.3931, 0.8086], ["B", 0.6692, 0.9405, 0.8469], ["Al", 0.5394, 0.5386, 0.7845], ["O", 0.9584, 0.1969, 0.9232], ["Al", 0.1905, 0.5421, 0.9015], ["Al", 0.3394, 0.2171, 0.659], ["O", 0.7815, 0.2862, 0.8135], ["O", 0.5775, 0.9171, 0.9154], ["B", 0.7699, 0.6789, 0.8324], ["O", 0.0588, 0.3136, 0.837], ["O", 0.157, 0.7536, 0.6769], ["O", 0.1522, 0.286, 0.8814], ["Al", 0.5162, 0.1958, 0.9408], ["Al", 0.7548, 0.2671, 0.7778], ["O", 0.8503, 0.179, 0.9666], ["Al", 0.5702, 0.7573, 0.8036], ["O", 0.8216, 0.7706, 0.7333], ["Al", 0.6446, 0.5102, 0.9414], ["Al", 0.6785, 0.6016, 0.7245], ["Al", 0.05, 0.9379, 0.8438], ["B", 0.3703, 0.0151, 0.8505], ["O", 0.768, 0.0914, 0.852], ["B", 0.5796, 0.3993, 0.6366], ["O", 0.8038, 0.4288, 0.7562], ["O", 0.267, 0.1412, 0.7948], ["O", 0.9808, 0.9966, 0.6239], ["Al", 0.0053, 0.9082, 0.7364], ["O", 0.1126, 0.856, 0.7175], ["O", 0.3438, 0.1558, 0.9645], ["O", 0.7573, 0.513, 0.912], ["Al", 0.7651, 0.875, 0.7091], ["O", 0.1734, 0.3406, 0.6249], ["Al", 0.6738, 0.8287, 0.9026], ["O", 0.4909, 0.0082, 0.6236], ["O", 0.6722, 0.5729, 0.8519], ["O", 0.7057, 0.6922, 0.8062], ["O", 0.5693, 0.1998, 0.7178], ["O", 0.6708, 0.8342, 0.6229], ["O", 0.5335, 0.0452, 0.9658], ["O", 0.5152, 0.4703, 0.6248], ["O", 0.3796, 0.0768, 0.6707], ["O", 0.3191, 0.6873, 0.7232], ["Al", 0.5631, 0.1957, 0.6799], ["Al", 0.9548, 0.13, 0.839], ["Al", 0.6764, 0.0453, 0.9444], ["O", 0.632, 0.9208, 0.7219], ["B", 0.1431, 0.3765, 0.8603], ["O", 0.23, 0.9818, 0.8478], ["Al", 0.8167, 0.3801, 0.908], ["O", 0.2586, 0.7256, 0.9142], ["Al", 0.7978, 0.0944, 0.6575], ["O", 0.8089, 0.9283, 0.6707], ["O", 0.8566, 0.9189, 0.9142], ["O", 0.5624, 0.2227, 0.7742], ["O", 0.0156, 0.5514, 0.9647], ["O", 0.561, 0.4716, 0.7507], ["O", 0.1888, 0.1324, 0.9161], ["O", 0.0091, 0.5211, 0.6243], ["O", 0.6821, 0.89, 0.9645], ["Al", 0.0219, 0.104, 0.9009], ["O", 0.0306, 0.0488, 0.815], ["O", 0.3044, 0.4788, 0.9186], ["Al", 0.4854, 0.4831, 0.8392], ["O", 0.196, 0.8475, 0.9651], ["O", 0.8297, 0.6893, 0.6254], ["O", 0.8104, 0.1552, 0.6234], ["O", 0.181, 0.8278, 0.6235], ["Al", 0.1643, 0.6254, 0.7034], ["O", 0.1612, 0.521, 0.6724], ["Al", 0.6125, 0.3381, 0.7436], ["O", 0.5027, 0.5092, 0.9655], ["Al", 0.4066, 0.9024, 0.9043], ["O", 0.9807, 0.0259, 0.8659], ["O", 0.6508, 0.8356, 0.8653], ["O", 0.3209, 0.1461, 0.6236], ["B", 0.123, 0.0593, 0.7916], ["O", 0.4234, 0.952, 0.8681], ["O", 0.5326, 0.6986, 0.7671], ["Al", 0.0335, 0.0751, 0.681], ["O", 0.5347, 0.3432, 0.6649], ["O", 0.5999, 0.6583, 0.9207], ["O", 0.6575, 0.3475, 0.6234], ["O", 0.6856, 0.1285, 0.681], ["O", 0.6465, 0.359, 0.9648], ["O", 0.3163, 0.6739, 0.6248], ["Al", 0.6861, 0.2102, 0.8439], ["O", 0.0597, 0.9705, 0.7697], ["Al", 0.6743, 0.1033, 0.7213], ["Al", 0.6215, 0.4332, 0.8835], ["B", 0.1172, 0.8541, 0.6885], ["O", 0.7502, 0.4914, 0.7134], ["O", 0.6145, 0.9163, 0.8196], ["O", 0.0525, 0.8228, 0.9245], ["B", 0.8651, 0.4931, 0.7297], ["O", 0.4851, 0.1328, 0.8337], ["O", 0.1147, 0.3046, 0.9649], ["O", 0.592, 0.6813, 0.707], ["Al", 0.4461, 0.2093, 0.8022], ["O", 0.7781, 0.1698, 0.7513], ["O", 0.3789, 0.0333, 0.9215], ["O", 0.3588, 0.6702, 0.965], ["O", 0.7092, 0.3283, 0.8732], ["O", 0.2149, 0.2453, 0.6762], ["O", 0.8084, 0.6741, 0.9626], ["Al", 0.1605, 0.6487, 0.6437], ["O", 0.2116, 0.5204, 0.8654], ["O", 0.9102, 0.7622, 0.8385], ["O", 0.9585, 0.0195, 0.7158], ["O", 0.4407, 0.5838, 0.816], ["O", 0.0138, 0.9848, 0.9645], ["O", 0.4367, 0.3828, 0.8709], ["Al", 0.4922, 0.7361, 0.7308], ["Al", 0.1341, 0.3526, 0.6603], ["Al", 0.2136, 0.0044, 0.9389], ["O", 0.085, 0.9405, 0.6718], ["Al", 0.0992, 0.6875, 0.937], ["O", 0.496, 0.344, 0.9194], ["Al", 0.3305, 0.9858, 0.6371], ["Al", 0.9092, 0.8367, 0.9405], ["B", 0.9835, 0.2315, 0.9508], ["Al", 0.3157, 0.3213, 0.903], ["Al", 0.8254, 0.8429, 0.6378]]}, "structure_after_r2scan": {"lattice_angstrom": [[9.228, 5.328, 0.0], [-9.228, 5.328, 0.0], [0.0, 0.0, 46.549]], "sites_fractional": [["Si", 0.9991, 0.4995, 0.5892], ["Si", 0.1637, 0.8259, 0.5873], ["Si", 0.9968, 0.9988, 0.5888], ["Si", 0.1651, 0.3327, 0.5902], ["Si", 0.331, 0.666, 0.5903], ["Si", 0.3282, 0.1618, 0.5871], ["Si", 0.5013, 0.4942, 0.5893], ["Si", 0.6655, 0.8344, 0.5886], ["Si", 0.5014, 0.0002, 0.5884], ["Si", 0.6668, 0.333, 0.5872], ["Si", 0.8322, 0.6656, 0.5895], ["Si", 0.8305, 0.1639, 0.5888], ["C", 0.1655, 0.6629, 0.5743], ["C", 0.3311, 0.9968, 0.5749], ["C", 0.1642, 0.1658, 0.5758], ["C", 0.335, 0.4991, 0.5772], ["C", 0.4984, 0.8321, 0.5758], ["C", 0.4969, 0.3284, 0.5748], ["C", 0.6643, 0.6641, 0.5759], ["C", 0.8321, 0.9992, 0.5745], ["C", 0.666, 0.1667, 0.575], ["C", 0.8327, 0.5001, 0.5755], ["C", 0.9992, 0.8318, 0.5755], ["C", 0.9987, 0.332, 0.5761], ["Si", 0.1665, 0.6657, 0.5345], ["Si", 0.3329, 0.9992, 0.5344], ["Si", 0.1657, 0.1664, 0.5348], ["Si", 0.3339, 0.5002, 0.5355], ["Si", 0.4996, 0.8328, 0.535], ["Si", 0.4991, 0.3324, 0.5343], ["Si", 0.6659, 0.6661, 0.535], ["Si", 0.8333, 0.0, 0.5346], ["Si", 0.6666, 0.1666, 0.5345], ["Si", 0.8337, 0.5005, 0.5348], ["Si", 0.9996, 0.8327, 0.5348], ["Si", 0.9999, 0.3331, 0.5353], ["C", 0.1667, 0.5, 0.5212], ["C", 0.3333, 0.8333, 0.5212], ["C", 0.1667, 1.0, 0.5212], ["C", 0.3333, 0.3333, 0.5212], ["C", 0.5, 0.6667, 0.5212], ["C", 0.5, 0.1667, 0.5212], ["C", 0.6667, 0.5, 0.5212], ["C", 0.8333, 0.8333, 0.5212], ["C", 0.6667, 1.0, 0.5212], ["C", 0.8333, 0.3333, 0.5212], ["C", 0.0, 0.6667, 0.5212], ["C", 0.0, 0.1667, 0.5212], ["Si", 0.1667, 0.5, 0.4805], ["Si", 0.3333, 0.8333, 0.4805], ["Si", 0.1667, 1.0, 0.4805], ["Si", 0.3333, 0.3333, 0.4805], ["Si", 0.5, 0.6667, 0.4805], ["Si", 0.5, 0.1667, 0.4805], ["Si", 0.6667, 0.5, 0.4805], ["Si", 0.8333, 0.8333, 0.4805], ["Si", 0.6667, 1.0, 0.4805], ["Si", 0.8333, 0.3333, 0.4805], ["Si", 0.0, 0.6667, 0.4805], ["Si", 0.0, 0.1667, 0.4805], ["C", 0.1667, 0.6667, 0.467], ["C", 0.3333, 0.0, 0.467], ["C", 0.1667, 0.1667, 0.467], ["C", 0.3333, 0.5, 0.467], ["C", 0.5, 0.8333, 0.467], ["C", 0.5, 0.3333, 0.467], ["C", 0.6667, 0.6667, 0.467], ["C", 0.8333, 0.0, 0.467], ["C", 0.6667, 0.1667, 0.467], ["C", 0.8333, 0.5, 0.467], ["C", 0.0, 0.8333, 0.467], ["C", 0.0, 0.3333, 0.467], ["Si", 0.1667, 0.6667, 0.4264], ["Si", 0.3333, 0.0, 0.4264], ["Si", 0.1667, 0.1667, 0.4264], ["Si", 0.3333, 0.5, 0.4264], ["Si", 0.5, 0.8333, 0.4264], ["Si", 0.5, 0.3333, 0.4264], ["Si", 0.6667, 0.6667, 0.4264], ["Si", 0.8333, 0.0, 0.4264], ["Si", 0.6667, 0.1667, 0.4264], ["Si", 0.8333, 0.5, 0.4264], ["Si", 0.0, 0.8333, 0.4264], ["Si", 0.0, 0.3333, 0.4264], ["C", 1.0, 0.5, 0.413], ["C", 0.1667, 0.8333, 0.413], ["C", 0.0, 0.0, 0.413], ["C", 0.1667, 0.3333, 0.413], ["C", 0.3333, 0.6667, 0.413], ["C", 0.3333, 0.1667, 0.413], ["C", 0.5, 0.5, 0.413], ["C", 0.6667, 0.8333, 0.413], ["C", 0.5, 1.0, 0.413], ["C", 0.6667, 0.3333, 0.413], ["C", 0.8333, 0.6667, 0.413], ["C", 0.8333, 0.1667, 0.413], ["Si", 1.0, 0.5, 0.3724], ["Si", 0.1667, 0.8333, 0.3724], ["Si", 0.0, 0.0, 0.3724], ["Si", 0.1667, 0.3333, 0.3724], ["Si", 0.3333, 0.6667, 0.3724], ["Si", 0.3333, 0.1667, 0.3724], ["Si", 0.5, 0.5, 0.3724], ["Si", 0.6667, 0.8333, 0.3724], ["Si", 0.5, 1.0, 0.3724], ["Si", 0.6667, 0.3333, 0.3724], ["Si", 0.8333, 0.6667, 0.3724], ["Si", 0.8333, 0.1667, 0.3724], ["C", 0.1667, 0.6667, 0.3588], ["C", 0.3333, 0.0, 0.3588], ["C", 0.1667, 0.1667, 0.3588], ["C", 0.3333, 0.5, 0.3588], ["C", 0.5, 0.8333, 0.3588], ["C", 0.5, 0.3333, 0.3588], ["C", 0.6667, 0.6667, 0.3588], ["C", 0.8333, 0.0, 0.3588], ["C", 0.6667, 0.1667, 0.3588], ["C", 0.8333, 0.5, 0.3588], ["C", 0.0, 0.8333, 0.3588], ["C", 0.0, 0.3333, 0.3588], ["H", 0.1667, 0.6667, 0.3358], ["H", 0.3333, 0.0, 0.3358], ["H", 0.1667, 0.1667, 0.3358], ["H", 0.3333, 0.5, 0.3358], ["H", 0.5, 0.8333, 0.3358], ["H", 0.5, 0.3333, 0.3358], ["H", 0.6667, 0.6667, 0.3358], ["H", 0.8333, 0.0, 0.3358], ["H", 0.6667, 0.1667, 0.3358], ["H", 0.8333, 0.5, 0.3358], ["H", 0.0, 0.8333, 0.3358], ["H", 0.0, 0.3333, 0.3358], ["Si", 0.0049, 0.5113, 0.9985], ["Si", 0.175, 0.8348, 0.0011], ["Si", 0.0032, 0.9953, 0.9996], ["Si", 0.1556, 0.3262, 0.9994], ["Si", 0.339, 0.667, 0.9993], ["Si", 0.3352, 0.1648, 0.9998], ["Si", 0.4973, 0.4979, 0.0011], ["Si", 0.67, 0.8449, 0.9987], ["Si", 0.5035, 0.0046, 0.0008], ["Si", 0.6649, 0.3369, 0.9997], ["Si", 0.8279, 0.6657, 0.9992], ["Si", 0.8364, 0.1714, 0.0028], ["C", 0.1729, 0.6685, 0.0136], ["C", 0.3366, 0.0024, 0.0145], ["C", 0.1672, 0.1652, 0.0124], ["C", 0.3282, 0.4945, 0.0126], ["C", 0.5016, 0.8364, 0.0133], ["C", 0.4988, 0.333, 0.0139], ["C", 0.6647, 0.6708, 0.0125], ["C", 0.8395, 0.0036, 0.0138], ["C", 0.6691, 0.1718, 0.0139], ["C", 0.8329, 0.5023, 0.0122], ["C", 0.0003, 0.8286, 0.0129], ["C", 0.0002, 0.3406, 0.0137], ["Si", 0.168, 0.6668, 0.054], ["Si", 0.334, 0.0002, 0.0545], ["Si", 0.1669, 0.1664, 0.0537], ["Si", 0.3316, 0.4983, 0.0537], ["Si", 0.5, 0.8337, 0.0539], ["Si", 0.4994, 0.3328, 0.0542], ["Si", 0.6665, 0.668, 0.0536], ["Si", 0.8345, 0.0, 0.0542], ["Si", 0.667, 0.168, 0.0544], ["Si", 0.8333, 0.5003, 0.0535], ["Si", 0.9995, 0.8318, 0.0538], ["Si", 0.0004, 0.3355, 0.0542], ["C", 0.1667, 0.5, 0.0675], ["C", 0.3333, 0.8333, 0.0675], ["C", 0.1667, 1.0, 0.0675], ["C", 0.3333, 0.3333, 0.0675], ["C", 0.5, 0.6667, 0.0675], ["C", 0.5, 0.1667, 0.0675], ["C", 0.6667, 0.5, 0.0675], ["C", 0.8333, 0.8333, 0.0675], ["C", 0.6667, 1.0, 0.0675], ["C", 0.8333, 0.3333, 0.0675], ["C", 0.0, 0.6667, 0.0675], ["C", 0.0, 0.1667, 0.0675], ["Si", 0.1667, 0.5, 0.1082], ["Si", 0.3333, 0.8333, 0.1082], ["Si", 0.1667, 1.0, 0.1082], ["Si", 0.3333, 0.3333, 0.1082], ["Si", 0.5, 0.6667, 0.1082], ["Si", 0.5, 0.1667, 0.1082], ["Si", 0.6667, 0.5, 0.1082], ["Si", 0.8333, 0.8333, 0.1082], ["Si", 0.6667, 1.0, 0.1082], ["Si", 0.8333, 0.3333, 0.1082], ["Si", 0.0, 0.6667, 0.1082], ["Si", 0.0, 0.1667, 0.1082], ["C", 0.1667, 0.6667, 0.1217], ["C", 0.3333, 0.0, 0.1217], ["C", 0.1667, 0.1667, 0.1217], ["C", 0.3333, 0.5, 0.1217], ["C", 0.5, 0.8333, 0.1217], ["C", 0.5, 0.3333, 0.1217], ["C", 0.6667, 0.6667, 0.1217], ["C", 0.8333, 0.0, 0.1217], ["C", 0.6667, 0.1667, 0.1217], ["C", 0.8333, 0.5, 0.1217], ["C", 0.0, 0.8333, 0.1217], ["C", 0.0, 0.3333, 0.1217], ["Si", 0.1667, 0.6667, 0.1623], ["Si", 0.3333, 0.0, 0.1623], ["Si", 0.1667, 0.1667, 0.1623], ["Si", 0.3333, 0.5, 0.1623], ["Si", 0.5, 0.8333, 0.1623], ["Si", 0.5, 0.3333, 0.1623], ["Si", 0.6667, 0.6667, 0.1623], ["Si", 0.8333, 0.0, 0.1623], ["Si", 0.6667, 0.1667, 0.1623], ["Si", 0.8333, 0.5, 0.1623], ["Si", 0.0, 0.8333, 0.1623], ["Si", 0.0, 0.3333, 0.1623], ["C", 1.0, 0.5, 0.1757], ["C", 0.1667, 0.8333, 0.1757], ["C", 0.0, 0.0, 0.1757], ["C", 0.1667, 0.3333, 0.1757], ["C", 0.3333, 0.6667, 0.1757], ["C", 0.3333, 0.1667, 0.1757], ["C", 0.5, 0.5, 0.1757], ["C", 0.6667, 0.8333, 0.1757], ["C", 0.5, 1.0, 0.1757], ["C", 0.6667, 0.3333, 0.1757], ["C", 0.8333, 0.6667, 0.1757], ["C", 0.8333, 0.1667, 0.1757], ["Si", 1.0, 0.5, 0.2164], ["Si", 0.1667, 0.8333, 0.2164], ["Si", 0.0, 0.0, 0.2164], ["Si", 0.1667, 0.3333, 0.2164], ["Si", 0.3333, 0.6667, 0.2164], ["Si", 0.3333, 0.1667, 0.2164], ["Si", 0.5, 0.5, 0.2164], ["Si", 0.6667, 0.8333, 0.2164], ["Si", 0.5, 1.0, 0.2164], ["Si", 0.6667, 0.3333, 0.2164], ["Si", 0.8333, 0.6667, 0.2164], ["Si", 0.8333, 0.1667, 0.2164], ["C", 0.1667, 0.6667, 0.2299], ["C", 0.3333, 0.0, 0.2299], ["C", 0.1667, 0.1667, 0.2299], ["C", 0.3333, 0.5, 0.2299], ["C", 0.5, 0.8333, 0.2299], ["C", 0.5, 0.3333, 0.2299], ["C", 0.6667, 0.6667, 0.2299], ["C", 0.8333, 0.0, 0.2299], ["C", 0.6667, 0.1667, 0.2299], ["C", 0.8333, 0.5, 0.2299], ["C", 0.0, 0.8333, 0.2299], ["C", 0.0, 0.3333, 0.2299], ["H", 0.1667, 0.6667, 0.2529], ["H", 0.3333, 0.0, 0.2529], ["H", 0.1667, 0.1667, 0.2529], ["H", 0.3333, 0.5, 0.2529], ["H", 0.5, 0.8333, 0.2529], ["H", 0.5, 0.3333, 0.2529], ["H", 0.6667, 0.6667, 0.2529], ["H", 0.8333, 0.0, 0.2529], ["H", 0.6667, 0.1667, 0.2529], ["H", 0.8333, 0.5, 0.2529], ["H", 0.0, 0.8333, 0.2529], ["H", 0.0, 0.3333, 0.2529], ["Al", 0.4306, 0.5817, 0.9421], ["O", 0.996, 0.5139, 0.7216], ["O", 0.9596, 0.1723, 0.6709], ["O", 0.9911, 0.4434, 0.9083], ["O", 0.6792, 0.1882, 0.9252], ["O", 0.4905, 0.3551, 0.8078], ["B", 0.6609, 0.9078, 0.847], ["Al", 0.5301, 0.5035, 0.7838], ["O", 0.9428, 0.1619, 0.9247], ["Al", 0.1752, 0.5146, 0.9014], ["Al", 0.3376, 0.2045, 0.6594], ["O", 0.7687, 0.2483, 0.8131], ["O", 0.5689, 0.8947, 0.9159], ["B", 0.758, 0.6448, 0.8325], ["O", 0.0512, 0.2842, 0.8369], ["O", 0.1541, 0.7328, 0.6769], ["O", 0.1376, 0.2628, 0.8825], ["Al", 0.5105, 0.1771, 0.9413], ["Al", 0.7466, 0.2319, 0.7774], ["O", 0.8433, 0.1734, 0.9668], ["Al", 0.5613, 0.7224, 0.8029], ["O", 0.8211, 0.7397, 0.7312], ["Al", 0.6386, 0.4923, 0.9409], ["Al", 0.675, 0.5708, 0.7238], ["Al", 0.0403, 0.9053, 0.8449], ["B", 0.3604, 0.982, 0.8505], ["O", 0.76, 0.0594, 0.8517], ["B", 0.5785, 0.3904, 0.6365], ["O", 0.8003, 0.3962, 0.7563], ["O", 0.2564, 0.097, 0.7932], ["O", 0.9806, 0.9872, 0.6239], ["Al", 0.0014, 0.8813, 0.7361], ["O", 0.1176, 0.8401, 0.7175], ["O", 0.3413, 0.1454, 0.9646], ["O", 0.7469, 0.4865, 0.9111], ["Al", 0.7618, 0.8453, 0.7087], ["O", 0.1698, 0.3306, 0.6248], ["Al", 0.666, 0.8059, 0.9035], ["O", 0.4921, 0.0047, 0.6234], ["O", 0.6581, 0.5366, 0.8514], ["O", 0.6957, 0.6554, 0.8059], ["O", 0.5661, 0.1718, 0.7166], ["O", 0.6815, 0.8447, 0.6236], ["O", 0.5295, 0.0333, 0.966], ["O", 0.5145, 0.4633, 0.6252], ["O", 0.3737, 0.0607, 0.6704], ["O", 0.3155, 0.6591, 0.7222], ["Al", 0.5599, 0.1721, 0.6786], ["Al", 0.9491, 0.1004, 0.8393], ["Al", 0.6719, 0.0299, 0.9445], ["O", 0.6272, 0.8896, 0.721], ["B", 0.1316, 0.3518, 0.8604], ["O", 0.2192, 0.945, 0.848], ["Al", 0.8044, 0.3519, 0.9067], ["O", 0.2451, 0.7018, 0.9142], ["Al", 0.7872, 0.0633, 0.6546], ["O", 0.808, 0.9016, 0.6712], ["O", 0.8496, 0.8938, 0.9141], ["O", 0.555, 0.1899, 0.7734], ["O", 0.0188, 0.5441, 0.9641], ["O", 0.5579, 0.4403, 0.7503], ["O", 0.1826, 0.1144, 0.9163], ["O", 0.0065, 0.5148, 0.6237], ["O", 0.6824, 0.8818, 0.9646], ["Al", 0.0134, 0.0804, 0.9014], ["O", 0.0272, 0.0191, 0.816], ["O", 0.2973, 0.4598, 0.9184], ["Al", 0.4713, 0.4461, 0.8383], ["O", 0.1995, 0.8429, 0.9662], ["O", 0.8273, 0.6776, 0.6247], ["O", 0.8133, 0.1549, 0.6231], ["O", 0.1791, 0.8216, 0.6232], ["Al", 0.1599, 0.6016, 0.703], ["O", 0.1512, 0.4974, 0.6718], ["Al", 0.6097, 0.3071, 0.743], ["O", 0.4971, 0.4932, 0.9655], ["Al", 0.3985, 0.8805, 0.9051], ["O", 0.9766, 0.9994, 0.8666], ["O", 0.6412, 0.8058, 0.8661], ["O", 0.3197, 0.139, 0.6235], ["B", 0.1113, 0.0201, 0.7917], ["O", 0.4171, 0.9244, 0.8686], ["O", 0.5266, 0.6655, 0.7662], ["Al", 0.0261, 0.0513, 0.6813], ["O", 0.5329, 0.3267, 0.6645], ["O", 0.5918, 0.6356, 0.921], ["O", 0.6598, 0.3443, 0.6229], ["O", 0.6757, 0.0957, 0.6794], ["O", 0.6429, 0.3448, 0.9644], ["O", 0.3157, 0.668, 0.6249], ["Al", 0.6741, 0.1764, 0.8437], ["O", 0.0366, 0.9299, 0.7708], ["Al", 0.6678, 0.0716, 0.7197], ["Al", 0.6064, 0.4018, 0.8836], ["B", 0.1166, 0.8349, 0.6885], ["O", 0.7463, 0.4591, 0.7135], ["O", 0.6067, 0.8802, 0.8197], ["O", 0.0524, 0.8108, 0.9255], ["B", 0.8622, 0.4634, 0.73], ["O", 0.4731, 0.0957, 0.8327], ["O", 0.1073, 0.2917, 0.9646], ["O", 0.5875, 0.6493, 0.7066], ["Al", 0.4358, 0.1722, 0.8011], ["O", 0.7685, 0.1369, 0.7501], ["O", 0.371, 0.0128, 0.9219], ["O", 0.3572, 0.6596, 0.9647], ["O", 0.6918, 0.2952, 0.8724], ["O", 0.2068, 0.2247, 0.6763], ["O", 0.805, 0.6606, 0.9626], ["Al", 0.1578, 0.6324, 0.6437], ["O", 0.2032, 0.4962, 0.865], ["O", 0.8966, 0.7315, 0.8394], ["O", 0.9542, 0.9944, 0.7163], ["O", 0.4305, 0.5485, 0.8148], ["O", 0.0123, 0.973, 0.9646], ["O", 0.4209, 0.3506, 0.8704], ["Al", 0.4879, 0.7053, 0.7298], ["Al", 0.1215, 0.3274, 0.66], ["Al", 0.2106, 0.9942, 0.9398], ["O", 0.0791, 0.9176, 0.6719], ["Al", 0.1114, 0.6915, 0.9402], ["O", 0.4867, 0.3234, 0.9192], ["Al", 0.3288, 0.9771, 0.6361], ["Al", 0.9071, 0.822, 0.9412], ["B", 0.9745, 0.2147, 0.9512], ["Al", 0.3057, 0.3006, 0.9032], ["Al", 0.8286, 0.8301, 0.6376]]}, "definitions": "The barrier for holes is the channel's valence edge less the insulator's, and that for electrons is the insulator's conduction edge less the channel's. By our own rule, the glass's valence edge passes over one filled level for every 20 anions, which in oxides usually puts it 0.2 to 0.7 eV under the highest, and with nitrogen can put it further. Its conduction edge passes over up to as many empty levels that are spread over fewer than ten atoms.", "run_times": ["r²SCAN and HSE06 on the channel's crystal (8 atoms): 8 s on 16 vCPUs (Intel Xeon).", "melt, quench and vibrations of the glass with PET-MAD, 6 runs (125 atoms): 2,218 to 2,417 s each on 4 vCPUs (AMD EPYC).", "r²SCAN relaxation of the glass in the DFT code, 6 runs (125 atoms): 104 to 280 s each on 16 vCPUs (AMD EPYC).", "levels of the glass in the DFT code, once with HSE06 and twice with dielectric-dependent PBE0, 6 runs (125 atoms): 142 to 406 s each on 16 vCPUs (AMD EPYC, Intel Xeon).", "melt and quench of the insulator on the channel with PET-MAD, 10 runs (295 atoms): 812 to 2,198 s each on 16 vCPUs (AMD EPYC, Intel Xeon).", "r²SCAN relaxation of the stack in the DFT code, 10 runs (391 atoms): 185 to 352 s each on 16 vCPUs (AMD EPYC, Intel Xeon)."]}